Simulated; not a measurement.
{"formula": "Na5PbO5", "space_group": "C2/m", "property": "magnetic ordering temperature, exchange couplings and magnons", "method": {"name": "r²SCAN linear response, with a classical Monte Carlo", "program": "The DFT code and UppASD 6.0.2"}, "notes": ["These values belong to the calculated collinear order, which may well not be the real one, and another order would have others.", "The spins are turned slightly, with all the electrons free to relax, and the energy is mapped on E = −Σ J e·e over pairs of unit vectors, so a positive J favours parallel spins.", "The Curie–Weiss temperature is much rougher than an ordering temperature, and can have the wrong sign where couplings compete.", "A coupling's neighbours are the number of such pairs that an atom of its first site has, on average.", "An element's sites are numbered as they come in the structure.", "The values leave out spin–orbit coupling.", "The remaining notes are on the crystal's structure and ground state.", "r²SCAN can give a metal moments that are too large, or that the real one lacks, and can choose the wrong order."], "caution": "Some of these results are doubtful; see the notes after them.", "values": {"curie_temperature_K": 117, "mean_field_temperature_K": 232, "curie_weiss_temperature_K": 231, "model_keeps_the_order": true, "magnon_bandwidth_meV": 665, "spin_wave_stiffness_meV_Å2": 647, "exchange_stiffness_pJ_per_m": 1.7, "mean_spins_with_what_they_induce_μB": {"O2": 0.2, "O3": 0.3}, "chief_couplings": [{"pair": "O2–O3", "distance_Å": 3.01, "neighbours": 1, "J_meV": 16.2}, {"pair": "O2–O3", "distance_Å": 3.07, "neighbours": 1, "J_meV": 15.0}, {"pair": "O2–O3", "distance_Å": 3.45, "neighbours": 1, "J_meV": 2.0}, {"pair": "O2–O3", "distance_Å": 3.53, "neighbours": 2, "J_meV": 1.0}, {"pair": "O2–O2", "distance_Å": 3.5, "neighbours": 2, "J_meV": -0.37}, {"pair": "O2–O2", "distance_Å": 4.23, "neighbours": 1, "J_meV": 9.8}, {"pair": "O3–O3", "distance_Å": 3.51, "neighbours": 2, "J_meV": 4.2}, {"pair": "O3–O3", "distance_Å": 4.36, "neighbours": 1, "J_meV": 20.0}]}, "structure": {"cell": {"a": 10.779, "b": 4.591, "c": 6.513, "beta": 108.49}, "sites": [["Na", "2a", 0, 0, 0], ["Na", "4i", 0.3074, 0, 0.1778], ["Na", "4i", 0.3224, 0, 0.6428], ["Pb", "2c", 0, 0, 0.5], ["O", "2d", 0, 0.5, 0.5], ["O", "4i", 0.1406, 0, 0.3353], ["O", "4i", 0.1539, 0, 0.8129]], "relaxed_in": "r²SCAN", "starting_structure": "a calculated one from the Alexandria database"}, "ground_state": {"method": "r²SCAN", "program": "dft", "energy_above_hull_meV_per_atom": 70, "magnetic_order": "ferromagnetic"}, "notes_on_the_results": {"notes": ["No d or f shell in it has a moment of over 0.25 μB, so the model takes the atoms with the largest moments for its spins. Such moments needn't act as rigid spins, so its temperatures may be far off.", "An oxide or a halide without a gap is often a false metal, whose couplings can be far from the real crystal's.", "In this calculation it is a metal.", "All of one atom's couplings add up to: O2 +47.5, O3 +69.4 meV. The model fades them out between 12 and 24 Å, and each sum is of the faded ones, though the chief couplings are given whole.", "In the model this order is stable against every small turn, so no spiral, canting or other order lies lower.", "Moments this small change their size as they turn, which the model leaves out, so the temperatures may be wrong by a factor of two or more.", "The magnons are from linear spin-wave theory without anisotropy. Their stiffness is the geometric mean of three principal values that run from 400 to 840 meV Å². The higher magnons would be broadened by the electrons' spin flips. The model holds these small moments at a fixed size, so its magnons may be far off.", "The response is on a k-mesh of 600 points, with a smearing of 0.1 eV.", "A metal's distant couplings converge slowly. In our test on 142 metals of up to 16 atoms, by the force theorem, a k-mesh 1.5 times as fine, with the couplings faded out by 36 Å, changed the mean-field temperature by a median 1%. It changed those stiffnesses and magnon speeds that we would give as values by a median 3%, and one in ten by over 14%, and it reversed the order's stability against small turns in 9 of the metals.", "The remaining notes are on the crystal's structure and ground state.", "The ground state's Fermi level lies about 0.3 eV below a gap of about 1.5 eV, with 1 hole between them for every 11 atoms. The crystal's carriers and moments are those of holes in its anions' p bands. A functional without exact exchange spreads such holes too far, and so can a hybrid on the same symmetric structure. A real crystal would probably trap them, on single anions or in bonds between two, and not be a magnetic metal."]}, "run_times": {"this_property": ["r²SCAN single point (11 atoms, 108 k-points, spin-polarised, light settings): 11 s on 4 vCPUs (AMD EPYC).", "r²SCAN single point with exchange couplings (11 atoms, 600 k-points, spin-polarised): 10 min on 8 vCPUs (Intel Xeon).", "UppASD, classical Heisenberg Monte Carlo temperature scan with the model's ground state and spin waves (4 spins and 3,012 couplings per cell, supercells of some thousands of spins): 5.3 min on 2 vCPUs (AMD EPYC).", "Together these used 91 vCPU-minutes."]}}